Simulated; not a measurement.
{"formula": "Pb3SnTe4", "space_group": "Pm-3m", "property": "phonon-limited carrier mobility", "of": {"carriers": "holes"}, "method": {"name": "An attempt at the Boltzmann equation with all phonons and electron–phonon matrix elements in PBEsol at the structure given", "program": "ABINIT 10.8.3"}, "notes": ["The remaining notes are on the crystal's structure and ground state.", "Without spin–orbit coupling, the gap in r²SCAN+rVV10 of a compound of Pb, Bi or Po can be far wider than the real one, as it is in PbTe and Bi₂Te₃.", "With spin–orbit coupling a gap in r²SCAN+rVV10 is usually too narrow, so it needn't be nearer the real one than the gap without."], "caution": "Some of these results are doubtful; see the notes after them.", "structure": {"cell": {"a": 6.454}, "sites": [["Pb", "3c", 0, 0.5, 0.5], ["Sn", "1a", 0, 0, 0], ["Te", "1b", 0.5, 0.5, 0.5], ["Te", "3d", 0.5, 0, 0]], "relaxed_in": "r²SCAN+rVV10", "starting_structure": "an ordered model of a disordered alloy, made by putting other elements into a structure from the Materials Project or the Crystallography Open Database and relaxing it with the learned potential PET-OMat"}, "values": {"drift_mobility_300K_cm2_per_V_s": null}, "ground_state": {"method": "r²SCAN+rVV10", "program": "our DFT code", "energy_above_hull_meV_per_atom": 5, "magnetic_order": "none"}, "notes_on_the_results": {"notes": ["No value is given, since we calculate the scattering in PBEsol, in which this crystal's valence and conduction bands overlap or lie under 0.1 eV apart, or else meet once spin–orbit coupling is added."], "on_the_method": {"known_error": "It leaves out defects, dopants, polarons and two-phonon scattering, and our tests, in which ten mobilities came out 0.7 to 3.2 times those measured, had no run that failed a check, as this one did."}}, "run_times": {"this_property": ["ABINIT, PBEsol search for band valleys with its ground state (8 atoms): 1.8 min on 32 vCPUs (Intel Xeon)."]}}